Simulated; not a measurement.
{"formula": "HgIn2Se4", "space_group": "I-4", "property": "electronic permittivity and Born charges", "method": {"name": "HSE06 perturbation theory, with the ions held, on the structure from r²SCAN+rVV10", "program": "dft", "known_error": "In our tests of HSE06 on 19 crystals without moments, the electronic permittivity was typically 2% from the measured one, and at worst 35% too low."}, "notes": ["Those differ slightly, which adds to the error of any difference between the runs, and can by itself fail a check.", "The indices and the reflectance, at normal incidence, hold well below the gap and above the vibrations, and the polarisability is by Clausius and Mossotti's relation. A single permittivity is a mean over directions, and the single index and the reflectance follow from the mean electronic permittivity. The principal indices are listed lowest first, and the birefringence is their spread.", "Tensors have x along a and y in the plane of a and b, and a Born tensor is that of the atom at its site's listed position, with a row for each direction of the field. An element's sites are numbered in the structure's order.", "The structure's stability wasn't tested in HSE06.", "The values leave out spin–orbit coupling.", "The remaining notes are on the crystal's structure and ground state.", "Without spin–orbit coupling, a narrow gap in r²SCAN+rVV10 of a compound of Sb, Te, Hg or Tl can be too wide as well as too narrow.", "With spin–orbit coupling a gap in r²SCAN+rVV10 is usually too narrow, so it needn't be nearer the real one than the gap without."], "caution": "Some of these results are doubtful; see the notes after them.", "structure": {"cell": {"a": 5.877, "c": 11.575}, "sites": [["Hg", "2a", 0, 0, 0], ["In", "2b", 0, 0, 0.5], ["In", "2c", 0, 0.5, 0.25], ["Se", "8g", 0.2217, 0.2674, 0.639]], "relaxed_in": "r²SCAN+rVV10", "starting_structure": "a measured one from the Crystallography Open Database"}, "values": {"electronic_permittivity": 7.2, "refractive_index": 2.68, "principal_refractive_indices": [2.67, 2.689, 2.689], "birefringence": 0.019, "reflectance_below_the_gap": 0.209, "electronic_polarisability_Å3_per_formula_unit": 32.2, "electronic_permittivity_tensor": [[7.23, 0, 0], [0, 7.23, 0], [0, 0, 7.13]], "born_charges_e": [{"site": "Hg", "mean": 2.65, "tensor": [[2.74, -0.38, 0], [0.38, 2.74, 0], [0, 0, 2.47]]}, {"site": "In1", "mean": 2.87, "tensor": [[2.94, 0.61, 0], [-0.61, 2.94, 0], [0, 0, 2.74]]}, {"site": "In2", "mean": 2.85, "tensor": [[2.67, 0.04, 0], [-0.04, 2.67, 0], [0, 0, 3.22]]}, {"site": "Se", "mean": -2.09, "tensor": [[-2.18, -0.59, -0.46], [-0.46, -1.99, 0.39], [-0.48, 0.51, -2.11]]}]}, "ground_state": {"method": "r²SCAN+rVV10", "program": "dft", "energy_above_hull_meV_per_atom": 0, "magnetic_order": "none"}, "notes_on_the_results": {"notes": ["The field's first k-mesh was too coarse, so HSE06's response is from a finer one.", "Where the gap without exact exchange is narrow or closed, as it is here, HSE06's electronic permittivity can be far off."]}, "run_times": {"this_property": ["HSE06 single point (7 atoms, 36 k-points): 18 s on 16 vCPUs (Intel Xeon).", "HSE06 DFPT permittivity and Born charges with their ground state (7 atoms, 36 k-points): 13 min on 16 vCPUs (AMD EPYC).", "r²SCAN DFPT permittivity and Born charges with their ground state (7 atoms, 36 k-points): 2.1 min on 4 vCPUs (AMD EPYC).", "r²SCAN DFPT permittivity and Born charges with their ground state (7 atoms, 128 k-points, 432-point k-mesh for the density and further k-points of its own for the field's response): 1.8 min on 16 vCPUs (AMD EPYC).", "HSE06 DFPT permittivity and Born charges with their ground state (7 atoms, 147 k-points, further k-points of its own for the field's response): 3.8 min on 32 vCPUs (AMD EPYC).", "Together these used 6.1 vCPU-hours."]}}